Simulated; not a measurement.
{"formula": "Sb2O5", "space_group": "Cmcm", "property": "band gap", "method": {"name": "HSE06, without phonons or spin–orbit coupling, but for the values that name the coupling", "program": "dft", "known_error": "In our tests on 31 oxides and halides of Zn, Cd, Ga, In, Ge, Sn or Sb, HSE06's gap was nearly always narrower than the measured one, by 0.55 eV on average."}, "notes": ["HSE06's band edges were sought on its k-mesh, at points where the ground state's bands lie at or near their edges, and where its own levels pointed to a narrower gap. So a place that symmetry doesn't fix is usually taken from those bands, and is only rough.", "The change that spin–orbit coupling makes to the gap is from HSE06 made self-consistent with it.", "Coordinates of k are in the reciprocal axes of the conventional cell."], "caution": "The crystal's structure or ground state is in some doubt; see the notes after the results.", "structure": {"cell": {"a": 3.934, "b": 10.079, "c": 9.686}, "sites": [["Sb", "8f", 0, 0.1349, 0.0648], ["O", "4c", 0, 0.2064, 0.25], ["O", "8f", 0, 0.0501, 0.6189], ["O", "8f", 0, 0.3164, 0.5367]], "relaxed_in": "r²SCAN", "starting_structure": "a calculated one from the Materials Project"}, "values": {"band_gap_eV": 2.07, "gap_type": "indirect", "valence_top_at": "near k = (0.41, 0.99, 0)", "conduction_bottom_at": "Γ", "least_direct_gap_eV": 2.13, "least_direct_gap_at": "Γ", "band_gap_with_spin_orbit_eV": 2.07, "least_direct_gap_with_spin_orbit_eV": 2.14}, "measured": ["Measured on Sb2O5 (phase not stated): band gap 3.0 eV (anodic passive film on the metal)."], "ground_state": {"method": "r²SCAN", "program": "dft", "energy_above_hull_meV_per_atom": 88, "band_gap_eV": 1.13, "band_gap_with_spin_orbit_eV": 1.14, "magnetic_order": "none"}, "notes_on_the_results": {"notes": ["The remaining notes are on the crystal's structure and ground state.", "The crystal lies 88 meV per atom above another structure of this formula, a measured one (COD 9011205) in space group C2/c."]}, "run_times": {"this_property": ["HSE06 single point with band energies, 2 runs (14 atoms, bands at 1 k-point): 13 s (24 k-points) and 20 s (96 k-points) on 16 vCPUs (AMD EPYC).", "HSE06+SOC single point with band energies (14 atoms, 24 k-points, bands at 1 k-point): 41 s on 16 vCPUs (AMD EPYC).", "Together these used 20 vCPU-minutes."]}}